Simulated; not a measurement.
{"formula": "CuMnPtS4", "space_group": "Imma", "property": "plasma frequency and Fermi velocity", "method": {"name": "r²SCAN", "program": "The DFT code and BoltzTraP2 26.3.1", "known_error": "In our tests on 28 metals, its plasma frequencies missed the measured ones by 13% in the median and were mostly too high, most of all in the magnets Fe and FeSn, at 1.7 and 2.6 times the measured."}, "notes": ["BoltzTraP2 interpolated the bands from 642 irreducible k-points. The sums over the Fermi surface are at 300 K, without spin–orbit coupling. The plasma frequency is Drude's, unscreened. All electrons are taken to have one mean free path λ, which isn't calculated. Correlations that make electrons heavier are left out.", "These are the figures of the magnetic order that is given, and can change much with that order.", "The remaining notes are on the crystal's structure and ground state.", "r²SCAN can give a metal moments that are too large, or that the real one lacks, and can choose the wrong order."], "caution": "Some of these results are doubtful; see the notes after them.", "values": {"plasma_frequency_eV": 0.72, "rms_fermi_velocity_1e5_m_per_s": 2.06, "resistivity_times_mean_free_path_1e-16_ohm_m2": 210, "lowest_plasma_frequency_eV": 0.54, "highest_plasma_frequency_eV": 0.95, "resistivity_times_mean_free_path_along_best_axis_1e-16_ohm_m2": 130, "resistivity_times_mean_free_path_along_worst_axis_1e-16_ohm_m2": 313}, "structure": {"cell": {"a": 6.792, "b": 7.082, "c": 10.235}, "sites": [["Cu", "4e", 0, 0.25, 0.6423], ["Mn", "4c", 0.25, 0.25, 0.25], ["Pt", "4a", 0, 0, 0], ["S", "8h", 0, 0.0152, 0.2336], ["S", "8i", 0.2391, 0.25, 0.0008]], "relaxed_in": "r²SCAN", "starting_structure": "a calculated one from the Alexandria database"}, "ground_state": {"method": "r²SCAN", "program": "dft", "energy_above_hull_meV_per_atom": 0, "magnetic_order": "antiferromagnetic"}, "notes_on_the_results": {"notes": ["The plasma frequency is 0.95 eV along c, 0.59 along a and 0.54 along b, with a root mean square of 0.72. On their own k-mesh, these sums have 0.082 states per eV and atom at the Fermi level.", "The resistivity times λ is 130 × 10⁻¹⁶ Ω m² along c, 297 along a and 313 along b, with a harmonic mean of 210.", "In this method it has few carriers, whose number rests on a slight overlap of the bands, so these figures are only rough.", "The remaining notes are on the crystal's structure and ground state.", "The ground state's bands, in r²SCAN, touch or overlap only slightly, and that functional can close a real gap."]}, "run_times": {"this_property": ["r²SCAN single point with band energies, 6 runs (14 atoms, 384 k-points, spin-polarised): from 30 s (bands at 321 k-points) to 68 s (bands at 320 k-points) on 16 vCPUs (AMD EPYC), summing to 4.8 min.", "BoltzTraP2, band interpolation and Boltzmann transport, 3 runs (14 atoms, 10 bands): from 3 s (642 irreducible k-points) to 5 s (282 irreducible k-points) on 4 vCPUs (AMD EPYC), summing to 13 s.", "Together these used 78 vCPU-minutes."]}}